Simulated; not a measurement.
{"formula": "BaMo6O10", "space_group": "Pnma", "property": "relaxed structure and formation energy", "method": {"name": "r²SCAN+U (U = 2.7 eV on Mo)", "program": "our DFT code", "known_error": "On oxides and halides with a U in our tests, it missed measured formation enthalpies by 0.03 eV per atom and volumes by 1% on average. Its competing phases and elements may have used any of our builds. Put on one zero, their energies agreed within 0.13 meV per atom in nine of ten, but about one magnetic run in fifty ended in another state."}, "notes": ["A learned potential took the relaxation's first steps, and DFT finished it. No distortion of lower symmetry was looked for, except any that an order of spins or orbitals brings, so the crystal may be unstable against one.", "The hull is built from a list of measured and predicted phases of these elements, in the same method. Most of those were relaxed by a learned potential and then loosely by DFT, which in a few left the potential's cell as it was.", "The energies of the metals with a U, and of O₂, F₂ and Cl₂, each have a shift that is fitted to measured formation enthalpies.", "A label such as Mo1 counts that element's sites, in the structure's order.", "The formation energy is relative to bcc Ba, Mo's fitted energy and O₂'s fitted energy.", "Our list of phases has no other structure of this formula, so none was compared.", "In r²SCAN+U, our DFT code puts Mo₂O₃, of which our lists have no measured sample, 0.2 eV per Mo below a mixture of Mo and MoO₂, with the metal at its fitted energy. VASP, whose U acts on other orbitals, puts it 0.1 eV above. So the energy of a reaction in which trivalent Mo changes its valence is unsure by a few tenths of an eV per Mo, which can bear on the energy above the hull.", "A non-collinear magnetic order, of which none was calculated, may be lower.", "The gap in r²SCAN+U may be too narrow, but a U on Mo or W can also open a gap in a crystal that is really a metal.", "r²SCAN+U can choose the wrong magnetic order, or give one to a crystal that really has none."], "caution": "Some of these results are doubtful; see the notes after them.", "values": {"formation_energy_eV_per_atom": -1.928, "energy_above_hull_meV_per_atom": 171, "band_gap_eV": 1.16, "gap_is_direct": true, "least_direct_gap_eV": 1.16, "density_g_per_cm3": 6.72, "volume_Å3_per_atom": 12.7, "magnetic_order": "ferrimagnetic", "kind_of_order_is_decided_in_this_method": false, "net_moment_μB_per_formula_unit": 2.0, "dimensions_of_bonding": 3, "is_polar": false, "nearest_neighbours_Å": {"Mo–O": 1.93, "Ba–O": 2.74}, "neighbours": {"Ba": "12 O at 2.74 to 3.26 Å [BaO₁₂ cuboctahedron]", "Mo1 and Mo4": "5 O at 1.93 to 2.15 Å and 4 Mo at 2.66 to 2.91 Å [MoO₅ square pyramid]", "Mo2 and Mo3": "5 O at 2.03 to 2.23 Å and 4 Mo at 2.81 to 2.92 Å [MoO₅ square pyramid]", "O1, O2 and O3": "3 Mo at 2.00 to 2.23 Å and 1 Ba at 2.74 to 2.94 Å", "O4": "2 Mo at 1.93 and 2.00 Å (90° apart) and 2 Ba at 2.85 and 3.05 Å", "O5": "4 Mo (1 at 2.05, 2 at 2.13 and 1 at 2.19 Å) and 1 Ba at 3.26 Å", "O6": "3 Mo (1 at 2.03, 1 at 2.07 and 1 at 2.15 Å) and 1 Ba at 3.00 Å"}, "shortest_distances_of_other_pairs_Å": {"Ba–Mo": 3.57}, "lowest_mixture_of_other_formulas": [{"formula": "Mo2O3", "space_group": "R-3c", "share_of_atoms": 0.686, "formation_energy_eV_per_atom": -1.926, "structure_is_from": "OQMD"}, {"formula": "BaMoO3", "space_group": "P4/mmm", "share_of_atoms": 0.294, "formation_energy_eV_per_atom": -2.641, "structure_is_by_analogy": true}, {"formula": "Mo", "share_of_atoms": 0.02}], "energy_above_that_mixture_meV_per_atom": 171}, "measured": ["Measured: volume 11.85 Å³/atom (diffraction)."], "structure": {"cell": {"a": 10.376, "b": 8.844, "c": 9.407}, "sites": [["Ba", "4c", 0.1012, 0.25, 0.0126], ["Mo", "4c", 0.2842, 0.25, 0.6339], ["Mo", "4c", 0.4619, 0.25, 0.116], ["Mo", "8d", 0.0491, 0.0913, 0.6385], ["Mo", "8d", 0.2108, 0.0996, 0.3868], ["O", "4c", 0.285, 0.25, 0.2505], ["O", "4c", 0.4649, 0.25, 0.7363], ["O", "8d", 0.0445, 0.0861, 0.2602], ["O", "8d", 0.1383, 0.5925, 0.0068], ["O", "8d", 0.1231, 0.5731, 0.4948], ["O", "8d", 0.2139, 0.0852, 0.7629]], "relaxed_in": "r²SCAN+U (U = 2.7 eV on Mo)", "before_relaxation": {"source": "a calculated one from the Open Quantum Materials Database", "space_group": "Pnma", "cell": {"a": 10.171, "b": 8.658, "c": 9.209}, "sites": [["Ba", "4c", 0.1021, 0.25, 0.0037], ["Mo", "4c", 0.2776, 0.25, 0.6258], ["Mo", "4c", 0.4647, 0.25, 0.1181], ["Mo", "8d", 0.04, 0.0843, 0.6163], ["Mo", "8d", 0.2126, 0.0932, 0.3874], ["O", "4c", 0.2922, 0.25, 0.253], ["O", "4c", 0.4551, 0.25, 0.7564], ["O", "8d", 0.0496, 0.0875, 0.2533], ["O", "8d", 0.1301, 0.5902, 0.0086], ["O", "8d", 0.1459, 0.5943, 0.4993], ["O", "8d", 0.1979, 0.0833, 0.7545]]}}, "notes_on_the_results": {"notes": ["Through its 12 O, Ba shares faces with 4 Mo, edges with 2 Ba and 6 Mo, and corners with 10 Mo. Through its 5 O, each Mo shares a face with 0 to 1 Ba, edges with 1 Ba and 0 to 3 Mo, and corners with 0 to 3 Ba and 6 to 8 Mo (Mo–O–Mo 83 to 177°).", "The relaxed crystal is itself among the listed phases, one from the Materials Project, and the Materials Project or the COD lists a sample in its space group.", "The lowest calculated mixture of competing phases rests on the fitted energy of Mo, with which that metal's compounds are usually off by 0.1 eV for each of its atoms, and seldom by over 0.3. Alloys and other metal-rich compounds of Mo are left out in r²SCAN+U, and one of them might lower the mixture.", "The magnetic order is undecided, since the lowest states are too close to rank with confidence.", "Occupations of the d shells' natural orbitals, out of 1 for each spin, with U = 2.7 eV on Mo: Mo1, majority 0.83, 0.82, 0.49, 0.37, 0.30 and minority 0.38, 0.35, 0.28, 0.27, 0.24; Mo2, majority 0.94, 0.87 × 2, 0.49, 0.31 and minority 0.29, 0.28, 0.18 × 2, 0.15; Mo3, majority 0.98, 0.91, 0.74, 0.41, 0.30 and minority 0.34, 0.28, 0.26, 0.18, 0.14; Mo4, majority 0.88, 0.63, 0.39, 0.35, 0.27 and minority 0.58, 0.40, 0.36, 0.32, 0.25.", "The electrons with a U may settle in several states, and this is the lowest that a search found in this cell.", "The band gap is direct, at Γ. Both edges of the gap belong to the minority spin. The valence bands are as high at a point near k = (0, 0, 0.26), to within 0.01 eV. Here k is in the reciprocal axes of the conventional cell.", "A U works against bonds between atoms of Mo or W, and favours moments in their place: in our tests with r²SCAN, it removed the pairs of MoO₂'s measured structure, and took the real La₂Mo₂O₇ from 9 to 67 meV per atom above the hull. This crystal has such bonds, so its energy above the hull is probably too high. Here such atoms have moments and lie near enough to bond, so those moments, the structure and any gap may be false."]}, "run_times": {"relaxation_and_ground_state": ["The learned potential PET-MAD, first guess at the structure, which DFT may not use (68 atoms): 20 s on 4 vCPUs (AMD EPYC).", "Our DFT code, r²SCAN+U single point, 37 runs: from 19 s (68 atoms, 8 k-points, spin-polarised, light settings) to 10 min (136 atoms, 24 k-points, spin-polarised) on 16 vCPUs, summing to 84 min.", "Our DFT code, r²SCAN+U single point, 5 runs (68 atoms, spin-polarised): from 2.0 min to 11 min (both of those: 3×3×3 k-mesh) on 4 vCPUs (Intel Xeon), summing to 26 min.", "Our DFT code, r²SCAN+U single point (136 atoms, 18 k-points, spin-polarised, light settings): 8.3 min on 32 vCPUs (AMD EPYC).", "Our DFT code, r²SCAN+U search for the lowest filling of the orbitals (68 atoms, 4 k-points, spin-polarised, light settings): 23 min on 16 vCPUs (Intel Xeon).", "Our DFT code, r²SCAN+U search for the lowest filling of the orbitals (68 atoms, 4 k-points, spin-polarised, light settings): 2.2 min on 4 vCPUs (AMD EPYC).", "Our DFT code, r²SCAN+U relaxation, 15 runs (spin-polarised): from 2.5 min (68 atoms, 36 k-points, 10 steps) to 30 min (136 atoms, 24 k-points, 20 steps) on 16 vCPUs, summing to 2.1 h.", "Our DFT code, r²SCAN+U single point, 42 runs (spin-polarised): from 2.5 min (68 atoms, 36 k-points, light settings) to 25 min (68 atoms, 48 k-points) on 16 vCPUs, summing to 6.3 h.", "Our DFT code, r²SCAN+U single point, 30 runs (spin-polarised, light settings): from 5.0 min to 31 min (both of those: 68 atoms, 36 k-points) on 32 vCPUs, summing to 9.8 h.", "Our DFT code, r²SCAN+U single point, with its SCF unconverged, 26 runs (68 atoms, 36 k-points, spin-polarised, light settings): 8.0 to 50 min each on 16 vCPUs, summing to 10 h.", "Our DFT code, r²SCAN+U single point with band energies, 2 runs (68 atoms, 54 k-points, spin-polarised): 74 s (bands at 11 k-points) and 2.4 min (bands at 50 k-points) on 16 vCPUs (AMD EPYC).", "Together these used 649 vCPU-hours."]}}